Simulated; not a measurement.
{"formula": "Ta4W3Cr", "space_group": "P4/mmm", "property": "electric field gradients and quadrupole couplings", "method": {"name": "r²SCAN", "program": "dft", "known_error": "In our tests on 74 crystals, none a known magnet or with a U, 83 quadrupole couplings lay typically 10% from the measured ones, but small ones can be far off, and in four salts with nearly degenerate d orbitals Fe's Mössbauer splittings were mostly 1.6 to 3 times too large."}, "notes": ["The gradients are for atoms at rest. Vzz is the tensor's principal value of largest size. A coupling is the size of eQVzz/h, for the isotope's tabulated quadrupole moment Q (Stone, IAEA, INDC(NDS)-0833, 2021). A site's number counts its element's sites in the structure's order.", "Spin–orbit coupling is left out, which can move the gradients at and beside Ta and W. In our tests it moved some heavy elements' by next to nothing, and Bi's in Bi₂Se₃ by over half.", "We haven't compared a gradient at W1 and W2 with measurement, so the known error doesn't cover it.", "The gradients are those of the magnetic state, whose order, uneven filling of the orbitals or slight distortion can give a site a gradient or an asymmetry that the structure's symmetry forbids. Where it makes a site's atoms differ, the largest is given. An NQR line leaves out the hyperfine field of that order, which would split it.", "The remaining notes are on the crystal's structure and ground state.", "r²SCAN puts the magnetic metals Cr, Fe and Co too low in energy beside many of their compounds, so one that has been made can seem unstable, most of all where that element is among its competing phases.", "r²SCAN can give a metal moments that are too large, or that the real one lacks, and can choose the wrong order."], "caution": "Some of these results are doubtful; see the notes after them.", "structure": {"cell": {"a": 3.199, "c": 12.789}, "sites": [["Ta", "2g", 0, 0, 0.1273], ["Ta", "2g", 0, 0, 0.381], ["W", "1c", 0.5, 0.5, 0], ["W", "2h", 0.5, 0.5, 0.2544], ["Cr", "1d", 0.5, 0.5, 0.5]], "relaxed_in": "r²SCAN", "starting_structure": "a calculated one from the Alexandria database"}, "values": {"sites": {"Ta1": {"Vzz_1e21_V_per_m2": 0.96, "asymmetry": 0.0, "isotope": "181Ta", "quadrupole_coupling_size_MHz": 73.5, "highest_NQR_line_MHz": 15.8}, "Ta2": {"Vzz_1e21_V_per_m2": null}, "W1": {"Vzz_1e21_V_per_m2": 1.99, "asymmetry": 0.0}, "W2": {"Vzz_1e21_V_per_m2": 0.85, "asymmetry": 0.0}, "Cr": {"Vzz_1e21_V_per_m2": -0.87, "asymmetry": 0.0, "Vzz_axis": "along c", "isotope": "53Cr", "quadrupole_coupling_size_MHz": 3.17, "highest_NQR_line_MHz": 1.59}}}, "ground_state": {"method": "r²SCAN", "program": "dft", "energy_above_hull_meV_per_atom": 46, "magnetic_order": "ferromagnetic"}, "notes_on_the_results": {"notes": ["In 10²¹ V/m², Vzz comes out as −0.36 (asymmetry 0.00) at Ta2. That isn't given as a value, since it changes much with the k-points.", "By Löwdin's projections, Cr's d orbitals hold 5.22 electrons, and dxy + dx²−y² − (dxz + dyz)/2 − dz² is −0.01, with z along the axis of Vzz. These counts move charge from anions to cations, so they compare only between sites with like neighbours, and to about 0.03 electron. A positive imbalance makes Vzz more positive, but uneven p orbitals, which aren't counted, often outweigh it.", "At Ta1, W1 and W2, a coarser mesh of k-points may change the gradient by up to a quarter, or by 0.04 × 10²¹ V/m² where it is small."]}, "run_times": {"this_property": ["r²SCAN single point with electric field gradients, 2 runs (8 atoms, spin-polarised): 38 s (1,452 k-points) and 61 s (3,240 k-points) on 16 vCPUs (AMD EPYC).", "r²SCAN single point (8 atoms, 1,024 k-points, spin-polarised): 32 s on 16 vCPUs (AMD EPYC).", "Together these used 35 vCPU-minutes."]}}